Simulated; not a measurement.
{"formula": "C14H8S2", "space_group": "P2_1/c", "property": "Bader charges", "method": {"name": "r²SCAN+rVV10, with Bader's analysis of the density", "program": "our DFT code", "known_error": "In our tests on over 100 crystals, our DFT code's and VASP's mean charges of an element differed by 0.01 e in the median, and by about 0.3 e at most, in perchlorates, where our DFT code's match a calculation with all the electrons."}, "notes": ["Sites are numbered by element in the order of the structure's list, and are given only where an element's atoms differ by 0.05 e or more.", "A Bader charge is not an oxidation state: in a salt it's usually smaller, and in an alloy it also counts how the atoms share the space.", "Our own script averages the atoms' charges, and gives any maximum of the density on a bond between two like atoms of a non-metal or metalloid to those atoms.", "The remaining notes are on the crystal's structure and ground state.", "In a crystal of molecules, the gap in r²SCAN+rVV10 was typically 35 to 45% narrower than by G₀W₀ in our tests."], "values": {"mean_charges_e": {"C": -0.07, "H": 0.06, "S": 0.27}, "charges_of_unlike_sites_e": {"C1": -0.19, "C2": 0.03, "C3": -0.22, "C4": -0.02, "C5": -0.01, "C6": -0.04, "C7": -0.04}, "mean_basin_volumes_Å3": {"C": 11.0, "H": 6.8, "S": 23.9}}, "structure": {"cell": {"a": 11.681, "b": 5.837, "c": 7.829, "beta": 105.75}, "sites": [["C", "4e", 0.0254, 0.0958, 0.4734], ["C", "4e", 0.152, 0.0905, 0.5186], ["C", "4e", 0.1943, 0.6153, 0.1106], ["C", "4e", 0.234, 0.2464, 0.4839], ["C", "4e", 0.3154, 0.6642, 0.1686], ["C", "4e", 0.3542, 0.1961, 0.54], ["C", "4e", 0.3947, 0.5073, 0.132], ["H", "4e", 0.2032, 0.0958, 0.9134], ["H", "4e", 0.3459, 0.6784, 0.7401], ["H", "4e", 0.4177, 0.1844, 0.0114], ["H", "4e", 0.4892, 0.5444, 0.1742], ["S", "4e", 0.0802, 0.7098, 0.639]], "relaxed_in": "r²SCAN+rVV10", "starting_structure": "a measured one from the Crystallography Open Database"}, "ground_state": {"method": "r²SCAN+rVV10", "program": "our DFT code", "energy_above_hull_meV_per_atom": 160, "magnetic_order": "none"}, "run_times": {"this_property": ["Our DFT code, r²SCAN+rVV10 single point with Bader charges (48 atoms, 80 k-points): 27 s on 16 vCPUs (AMD EPYC)."]}}